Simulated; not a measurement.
{"formula": "FrWCl6", "space_group": "C2/c", "property": "relaxed structure and formation energy", "method": {"name": "r²SCAN+U+rVV10 (U = 3 eV on W)", "program": "dft", "known_error": "On oxides and halides with a U in our tests, it missed measured formation enthalpies by 0.03 eV per atom and volumes by 2% on average."}, "notes": ["A learned potential took the relaxation's first steps, and DFT finished it. No distortion of lower symmetry was looked for, except any that an order of spins or orbitals brings, so the crystal may be unstable against one.", "The values with spin–orbit coupling rest on a further run, with no atom moved and the spins started along c. All the others leave it out.", "The hull is built from a list of measured and predicted phases of these elements, in the same method. Most of those were relaxed by a learned potential and then loosely by DFT, which in a few left the potential's cell as it was.", "The energies of the metals with a U, and of O₂, F₂ and Cl₂, each have a shift that is fitted to measured formation enthalpies.", "A label such as Cl1 counts that element's sites, in the structure's order.", "The formation energy is relative to bcc Fr (a calculated form, as the solid has never been made), W's fitted energy and Cl₂'s fitted energy.", "Our list of phases has no other structure of this formula, so none was compared.", "Nearly all the compounds of Fr from which the hull is built are copies of like elements' compounds, so a missing competing phase is likelier than usual.", "Francium has no stable isotope, so this crystal is radioactive.", "The formation energy isn't corrected for spin–orbit coupling.", "The magnetic orders were compared without spin–orbit coupling, which is strong on W, and can change which is lowest.", "r²SCAN+U+rVV10 can choose the wrong magnetic order, or give one to a crystal that really has none.", "A U can give moments to a compound with one d electron that really has none, as it does the metal SrVO₃, and VO₂, whose ions really pair."], "caution": "Some of these results are doubtful; see the notes after them.", "values": {"formation_energy_eV_per_atom": -1.361, "energy_above_hull_meV_per_atom": 0, "band_gap_eV": 1.32, "gap_is_direct": false, "least_direct_gap_eV": 1.35, "density_g_per_cm3": 4.48, "volume_Å3_per_atom": 28.69, "magnetic_order": "antiferromagnetic", "kind_of_order_is_decided_in_this_method": true, "net_moment_μB_per_formula_unit": 0.0, "band_gap_with_spin_orbit_eV": 1.24, "dimensions_of_bonding": 3, "is_polar": false, "nearest_neighbours_Å": {"W–Cl": 2.33, "Fr–Cl": 3.58}, "neighbours": {"Fr": "12 Cl at 3.58 to 3.70 Å [FrCl₁₂ anticuboctahedron]", "W": "6 Cl (2 at 2.33, 2 at 2.34 and 2 at 2.36 Å) [WCl₆ octahedron]", "Cl1": "1 W at 2.33 Å and 2 Fr at 3.67 and 3.68 Å", "Cl2": "1 W at 2.34 Å and 2 Fr at 3.65 and 3.70 Å", "Cl3": "1 W at 2.36 Å and 2 Fr at 3.58 and 3.61 Å"}, "lowest_mixture_of_other_formulas": [{"formula": "Fr2WCl6", "space_group": "Fm-3m", "share_of_atoms": 0.562, "formation_energy_eV_per_atom": -1.706, "structure_is_by_analogy": true}, {"formula": "WCl6", "space_group": "R-3", "share_of_atoms": 0.438, "formation_energy_eV_per_atom": -0.898, "structure_is_from": "the Materials Project"}], "energy_above_that_mixture_meV_per_atom": -9}, "structure": {"cell": {"a": 12.092, "b": 6.276, "c": 12.36, "beta": 101.82}, "sites": [["Fr", "4e", 0, 0.1101, 0.25], ["W", "4c", 0.25, 0.25, 0], ["Cl", "8f", 0.081, 0.3905, 0.8997], ["Cl", "8f", 0.1553, 0.0558, 0.5399], ["Cl", "8f", 0.2147, 0.4156, 0.1605]], "relaxed_in": "r²SCAN+U+rVV10 (U = 3 eV on W)", "before_relaxation": {"source": "a guess, made by putting other elements into another crystal's structure, with its cell estimated from like compounds, by learned potentials and a fit to DFT's volumes", "space_group": "C2/c", "cell": {"a": 12.131, "b": 6.408, "c": 12.378, "beta": 102.43}, "sites": [["Fr", "4e", 0, 0.0999, 0.25], ["W", "4c", 0.25, 0.25, 0], ["Cl", "8f", 0.08, 0.3934, 0.9], ["Cl", "8f", 0.153, 0.0517, 0.5343], ["Cl", "8f", 0.2168, 0.4033, 0.1631]]}}, "notes_on_the_results": {"notes": ["The lowest orders that were compared lie within 1 meV per magnetic atom of each other, so in this method the crystal would order only below about 10 K, if at all, unless other pairs of spins couple more strongly.", "The relaxed crystal is itself among the listed phases, one built by analogy with a form of CsWCl₆.", "Occupations of the d shells' natural orbitals, out of 1 for each spin, with U = 3 eV on W: W, majority 0.98, 0.46, 0.44, 0.32, 0.31 and minority 0.43, 0.42, 0.27, 0.26, 0.21.", "The electrons with a U may settle in several states, and this is the lowest that a search found in this cell.", "The band gap is indirect, from a point near k = (0.49, 0.23, −0.49) to Γ. The least direct gap lies at a point near k = (0.33, 0.2, −0.36). Here k is in the reciprocal axes of the conventional cell.", "The gap in r²SCAN+U+rVV10 may be too narrow, but a U on Mo or W can also open a gap in a crystal that is really a metal."]}, "run_times": {"relaxation_and_ground_state": ["The learned potential PET-MAD, first guess at the structure, which DFT may not use (16 atoms): 14 s on 4 vCPUs (AMD EPYC).", "r²SCAN+U+rVV10 single point, 15 runs (spin-polarised): from 13 s (16 atoms, 24 k-points, light settings) to 2.9 min (16 atoms, 24 k-points) on 16 vCPUs (Intel Xeon), summing to 15 min.", "r²SCAN+U+rVV10 single point, 2 runs (16 atoms, 16 k-points, light settings): 58 s (spin-polarised) and 3.3 min on 4 vCPUs (Intel Xeon).", "r²SCAN+U+rVV10 search for the lowest filling of the orbitals, 2 runs (16 atoms, 9 k-points, spin-polarised, light settings): 2.6 to 18 min each on 4 vCPUs (Intel Xeon).", "r²SCAN+U+rVV10 relaxation (16 atoms, 24 k-points, spin-polarised, 6 steps): 4.1 min on 16 vCPUs (Intel Xeon).", "r²SCAN+U+rVV10 single point with band energies, 3 runs (16 atoms, spin-polarised): from 87 s (100 k-points, bands at 112 k-points) to 3.7 min (100 k-points, bands at 94 k-points) on 16 vCPUs, summing to 6.7 min.", "r²SCAN+U+rVV10+SOC single point with band energies (16 atoms, 16 k-points, bands at 19 k-points): 5.4 min on 16 vCPUs (Intel Xeon).", "Together these used 10 vCPU-hours."]}}